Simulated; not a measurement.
{"formula": "Tl4TeIF", "space_group": "P2_1/m", "property": "relaxed structure and formation energy", "method": {"name": "r²SCAN+rVV10", "program": "our DFT code"}, "notes": ["A learned potential took the relaxation's first steps, and DFT finished it. No distortion of lower symmetry was looked for, except any that an order of spins or orbitals brings, so the crystal may be unstable against one.", "The values with spin–orbit coupling rest on a further run, with no atom moved. All the others leave it out. In our tests on six compounds, our DFT code and VASP differed by 0.01 eV per atom on average in the coupling's effect on the formation energy.", "The hull is built from a list of measured and predicted phases of these elements, in the same method. Most of those were relaxed by a learned potential and then loosely by DFT, which in a few left the potential's cell as it was.", "Without spin–orbit coupling, which lowers free atoms of Tl, Pb, Bi and Po, the cohesive energy is too high.", "A label such as Tl1 counts that element's sites, in the structure's order.", "Our list of phases has no other structure of this formula, so none was compared.", "Without spin–orbit coupling, a narrow gap in r²SCAN+rVV10 of a compound of Sb, Te, Hg or Tl can be too wide as well as too narrow.", "With spin–orbit coupling a gap in r²SCAN+rVV10 is usually too narrow, so it needn't be nearer the real one than the gap without."], "structure": {"cell": {"a": 6.823, "b": 7.122, "c": 10.072, "beta": 113.3}, "sites": [["Tl", "2e", 0.135, 0.25, 0.4416], ["Tl", "2e", 0.1426, 0.25, 0.8752], ["Tl", "4f", 0.4063, 0.0154, 0.2475], ["Te", "2e", 0.7486, 0.25, 0.5423], ["I", "2e", 0.7551, 0.25, 0.0853], ["F", "2e", 0.3416, 0.25, 0.7182]], "relaxed_in": "r²SCAN+rVV10", "before_relaxation": {"source": "a calculated one from the Alexandria database", "space_group": "P2_1/m", "cell": {"a": 7.355, "b": 7.32, "c": 9.945, "beta": 110.68}, "sites": [["Tl", "2e", 0.1137, 0.25, 0.4343], ["Tl", "2e", 0.1228, 0.25, 0.8717], ["Tl", "4f", 0.4401, 0.0134, 0.2573], ["Te", "2e", 0.7567, 0.25, 0.5555], ["I", "2e", 0.777, 0.25, 0.0734], ["F", "2e", 0.3276, 0.25, 0.7095]]}}, "values": {"formation_energy_eV_per_atom": -0.872, "energy_above_hull_meV_per_atom": 32, "cohesive_energy_eV_per_atom": 2.91, "band_gap_eV": 1.02, "gap_is_direct": false, "least_direct_gap_eV": 1.56, "density_g_per_cm3": 8.06, "volume_Å3_per_atom": 32.11, "magnetic_order": "none", "formation_energy_with_spin_orbit_eV_per_atom": -0.794, "band_gap_with_spin_orbit_eV": 0.85, "least_direct_gap_with_spin_orbit_eV": 1.35, "dimensions_of_bonding": 3, "is_polar": false, "nearest_neighbours_Å": {"Tl–F": 2.46, "Tl–Te": 3.18, "Tl–I": 3.5}, "neighbours": {"Tl1": "1 F at 2.58 Å, 3 Te (1 at 3.18 and 2 at 3.64 Å), 1 I at 3.50 Å and 2 Tl at 3.59 Å [1 more Te at 3.90 Å]", "Tl2": "1 F at 2.46 Å, 1 Te at 3.37 Å, 4 I (2 at 3.62, 1 at 3.87 and 1 at 3.99 Å) and 4 Tl (2 at 3.84 and 2 at 3.93 Å)", "Tl3": "1 F at 2.49 Å, 2 Te at 3.31 and 3.40 Å, 6 Tl at 3.34 to 3.93 Å and 2 I at 3.62 and 3.77 Å [1 more I at 4.41 Å]", "Te": "8 Tl at 3.18 to 3.64 Å", "I": "9 Tl at 3.50 to 3.99 Å", "F": "4 Tl (1 at 2.46, 2 at 2.49 and 1 at 2.58 Å)"}, "lowest_mixture_of_other_formulas": [{"formula": "Tl5Te2I", "space_group": "I4/mcm", "share_of_atoms": 0.571, "formation_energy_eV_per_atom": -0.456, "structure_is_by_analogy": true}, {"formula": "TlF", "space_group": "Pbcm", "share_of_atoms": 0.286, "formation_energy_eV_per_atom": -1.889, "structure_is_from": "the Materials Project"}, {"formula": "TlI", "space_group": "Cmcm", "share_of_atoms": 0.143, "formation_energy_eV_per_atom": -0.724, "structure_is_from": "the Materials Project"}], "energy_above_that_mixture_meV_per_atom": 32}, "notes_on_the_results": {"notes": ["Through its 3 Te, 1 I and 1 F, Tl1 shares edges with 9 Tl, and corners with 14 Tl (Tl–Te/I–Tl 62 to 156°). Through its 1 Te, 4 I and 1 F, Tl2 shares faces with 2 Tl, edges with 11 Tl, and corners with 14 Tl (Tl–I/Te–Tl 100 to 159°). Through its 2 Te, 2 I and 1 F, Tl3 shares faces with 2 Tl, edges with 7 Tl, and corners with 13 Tl (Tl–Te/I–Tl 62 to 154°).", "The formation energy is relative to hcp Tl, trigonal Te, solid I₂ and F₂ molecules.", "No moments survive from a start with parallel spins.", "The band gap is indirect, from a point near k = (0.5, 0.33, 0) to a point near k = (0.26, 0, 0.18). The least direct gap lies at a point near k = (0.5, 0.36, 0). Here k is in the reciprocal axes of the conventional cell."], "on_the_method": {"known_error": "On compounds with a large volume per atom in our tests, it missed measured formation enthalpies by 0.06 eV per atom and volumes by 1.7% on average. Its competing phases and elements may have used any of our builds. Put on one zero, their energies agreed within 0.13 meV per atom in nine of ten, but about one magnetic run in fifty ended in another state."}}, "run_times": {"relaxation_and_ground_state": ["The learned potential PET-MAD, first guess at the structure, which DFT may not use (14 atoms): 11 s on 4 vCPUs (AMD EPYC).", "Our DFT code, r²SCAN+rVV10 single point, 2 runs (14 atoms): 13 s (24 k-points, spin-polarised) and 16 s (18 k-points) on 4 vCPUs.", "Our DFT code, r²SCAN+rVV10 relaxation, 2 runs (14 atoms): 14 s (90 k-points, 2 steps) and 24 s (24 k-points, 9 steps) on 16 vCPUs (Intel Xeon).", "Our DFT code, r²SCAN+rVV10 single point with band energies, 3 runs (14 atoms, 24 k-points): from 10 s (bands at 64 k-points) to 22 s (bands at 78 k-points) on 16 vCPUs, summing to 46 s.", "Our DFT code, r²SCAN+rVV10 single point with band energies (14 atoms, 24 k-points, bands at 10 k-points): 26 s on 4 vCPUs (Intel Xeon).", "Our DFT code, r²SCAN+rVV10+SOC single point with band energies, 2 runs (14 atoms, 18 k-points): 27 s (bands at 15 k-points) and 46 s (with a search for the band edges over many further k-points) on 16 vCPUs (Intel Xeon).", "Together these used 46 vCPU-minutes."]}}